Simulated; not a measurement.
{"formula": "CaC2", "space_group": "R-3m", "property": "relaxed structure and formation energy", "method": {"name": "r²SCAN", "program": "dft", "known_error": "On alloys and other crystals with few anions or none in our tests, it missed measured formation enthalpies by 0.05 eV per atom and volumes by 1.5% on average. Its competing phases and elements may have used any of our builds. Put on one zero, their energies agreed within 0.13 meV per atom in nine of ten, but about one magnetic run in fifty ended in another state."}, "notes": ["A learned potential took the relaxation's first steps, and DFT finished it. No distortion of lower symmetry was looked for, except any that an order of spins or orbitals brings, so the crystal may be unstable against one.", "The hull is built from a list of measured and predicted phases of these elements, in the same method. Most of those were relaxed by a learned potential and then loosely by DFT, which in a few left the potential's cell as it was.", "The formation energy is relative to fcc Ca and graphite.", "The gap in r²SCAN is typically 20 to 30% too narrow, by our tests."], "structure": {"cell": {"a": 3.862, "c": 11.784}, "sites": [["Ca", "3a", 0, 0, 0], ["C", "6c", 0, 0, 0.4471]], "relaxed_in": "r²SCAN", "before_relaxation": {"source": "a calculated one from the Materials Project", "space_group": "R-3m", "cell": {"a": 3.889, "c": 11.862}, "sites": [["Ca", "3a", 0, 0, 0], ["C", "6c", 0, 0, 0.4471]]}}, "values": {"formation_energy_eV_per_atom": -0.091, "energy_above_hull_meV_per_atom": 142, "cohesive_energy_eV_per_atom": 5.86, "band_gap_eV": 3.1, "gap_is_direct": false, "least_direct_gap_eV": 4.33, "density_g_per_cm3": 2.1, "volume_Å3_per_atom": 16.91, "magnetic_order": "none", "dimensions_of_bonding": 3, "is_polar": false, "nearest_neighbours_Å": {"C–C": 1.25, "Ca–C": 2.6}, "neighbours": {"Ca": "6 C at 2.60 Å [CaC₆ octahedron, angles 84 to 96°; 6 more C at 3.42 Å]", "C": "1 C at 1.25 Å and 3 Ca at 2.60 Å"}, "shortest_distances_of_other_pairs_Å": {"Ca–Ca": 3.86}, "lowest_mixture_of_other_formulas": [{"formula": "Ca2C3", "space_group": "C2/m", "share_of_atoms": 0.833, "formation_energy_eV_per_atom": -0.28, "structure_is_from": "our own calculations"}, {"formula": "C", "share_of_atoms": 0.167}], "energy_above_that_mixture_meV_per_atom": 142}, "measured": ["Measured on CaC2 (C11 tetragonal, I4/mmm): density 2.22 g/cm³.", "Measured on CaC2 (tetragonal, I4/mmm): density 2.22 g/cm³ (298 K).", "Measured on CaC2 (C11, I4/mmm): formation enthalpy -59.8 kJ/mol (298 K).", "Measured on CaC2 (I4/mmm): formation enthalpy -14.2 kcal/mol (298 K).", "Measured on CaC2 (P-1): volume 16.32 Å³/atom (diffraction)."], "notes_on_the_results": {"notes": ["Through its 6 C, Ca shares edges with 6 Ca.", "Another structure of this formula, one from the Materials Project in space group C2/c, lies 52 meV per atom below the crystal. That structure has a formation energy of −0.143 eV per atom and 16.1 Å³ per atom, and is listed with 6 atoms in its primitive cell. On its own mesh of k-points, that structure's gap is 2.3 eV in r²SCAN. The Materials Project or the COD lists a sample in that space group.", "No moments survive from a start with parallel spins.", "The band gap is indirect, from the zone-boundary point k = (0, 0, 1.5) to the zone-boundary point k = (0, 0.5, 1). The least direct gap lies at a point near k = (0, 0.45, 1.3). Here k is in the reciprocal axes of the conventional cell."]}, "run_times": {"relaxation_and_ground_state": ["The learned potential PET-MAD, first guess at the structure, which DFT may not use (3 atoms): 9 s on 4 vCPUs (Intel Xeon).", "r²SCAN single point, 2 runs (3 atoms): 5 s (196 k-points, spin-polarised) and 14 s (800 k-points) on 4 vCPUs (Intel Xeon).", "r²SCAN relaxation (3 atoms, 196 k-points, 6 steps): 10 s on 4 vCPUs (Intel Xeon).", "r²SCAN single point with band energies, 3 runs (3 atoms, 196 k-points): from 7 s (bands at 18 k-points) to 10 s (bands at 162 k-points) on 4 vCPUs (Intel Xeon), summing to 25 s.", "Together these used 4.2 vCPU-minutes."]}}